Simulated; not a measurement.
{"formula": "SrNiIn3", "space_group": "Pnma", "property": "relaxed structure and formation energy", "method": {"name": "r²SCAN", "program": "dft", "known_error": "On alloys and other crystals with few anions or none in our tests, it missed measured formation enthalpies by 0.05 eV per atom and volumes by 1.5% on average. Its competing phases and elements may have used any of our builds. Put on one zero, their energies agreed within 0.13 meV per atom in nine of ten, but about one magnetic run in fifty ended in another state."}, "notes": ["A learned potential took the relaxation's first steps, and DFT finished it. No distortion of lower symmetry was looked for, except any that an order of spins or orbitals brings, so the crystal may be unstable against one.", "The hull is built from a list of measured and predicted phases of these elements, in the same method. Most of those were relaxed by a learned potential and then loosely by DFT, which in a few left the potential's cell as it was.", "In our tests the cohesive energies of 22 transition metals missed by 0.4 eV per atom on average, and a compound carries its elements' errors in proportion.", "The states at the Fermi level are averaged over about 0.1 eV.", "A label such as In1 counts that element's sites, in the structure's order.", "The formation energy is relative to fcc Sr (ferromagnetic in r²SCAN, unlike the real metal; the moments lower that metal by about 8 meV per Sr atom), ferromagnetic fcc Ni and tetragonal In.", "Our list of phases has no other structure of this formula, so none was compared."], "structure": {"cell": {"a": 8.958, "b": 4.458, "c": 11.795}, "sites": [["Sr", "4c", 0.1878, 0.25, 0.0015], ["Ni", "4c", 0.1036, 0.25, 0.3553], ["In", "4c", 0.0561, 0.25, 0.5809], ["In", "4c", 0.3663, 0.25, 0.716], ["In", "4c", 0.3782, 0.25, 0.2829]], "relaxed_in": "r²SCAN", "before_relaxation": {"source": "a calculated one from the Alexandria database", "space_group": "Pnma", "cell": {"a": 9.059, "b": 4.514, "c": 11.885}, "sites": [["Sr", "4c", 0.1888, 0.25, 0.0015], ["Ni", "4c", 0.1021, 0.25, 0.3553], ["In", "4c", 0.0573, 0.25, 0.5811], ["In", "4c", 0.3668, 0.25, 0.7145], ["In", "4c", 0.3776, 0.25, 0.2847]]}}, "values": {"formation_energy_eV_per_atom": -0.395, "energy_above_hull_meV_per_atom": 66, "cohesive_energy_eV_per_atom": 3.12, "band_gap_eV": 0.0, "states_at_fermi_level_per_eV_per_atom": 0.38, "unenhanced_sommerfeld_coefficient_mJ_per_K2_per_mol_of_atoms": 0.91, "density_g_per_cm3": 6.92, "volume_Å3_per_atom": 23.55, "magnetic_order": "none", "dimensions_of_bonding": 3, "is_polar": false, "nearest_neighbours_Å": {"Ni–In": 2.59, "Sr–In": 3.33}, "neighbours": {"Sr": "11 In at 3.33 to 3.86 Å, 2 Ni at 3.38 Å and 2 Sr at 4.04 Å", "Ni": "7 In at 2.59 to 2.78 Å and 2 Sr at 3.38 Å", "In1": "3 Ni (1 at 2.69 and 2 at 2.75 Å), 6 In at 2.94 to 3.32 Å and 3 Sr (2 at 3.33 and 1 at 3.44 Å) [distorted cuboctahedron]", "In2": "2 Ni at 2.78 Å, 6 In (1 at 2.94, 3 at 3.20 and 2 at 3.22 Å) and 4 Sr (2 at 3.41, 1 at 3.73 and 1 at 3.86 Å) [distorted cuboctahedron]", "In3": "2 Ni at 2.59 and 2.60 Å (160° apart), 6 In (2 at 3.20, 2 at 3.22 and 2 at 3.32 Å) and 4 Sr (2 at 3.46, 1 at 3.73 and 1 at 3.76 Å) [distorted cuboctahedron]"}, "lowest_mixture_of_other_formulas": [{"formula": "SrIn2", "space_group": "P6_3/mmc", "share_of_atoms": 0.6, "formation_energy_eV_per_atom": -0.621, "structure_is_from": "the Materials Project"}, {"formula": "NiIn", "space_group": "P6/mmm", "share_of_atoms": 0.4, "formation_energy_eV_per_atom": -0.222, "structure_is_from": "the Materials Project"}], "energy_above_that_mixture_meV_per_atom": 66}, "notes_on_the_results": {"notes": ["No lower state came from starting with parallel or opposed spins."]}, "run_times": {"relaxation_and_ground_state": ["The learned potential PET-OMat, first guess at the structure, which DFT may not use (20 atoms): 7 s on 4 vCPUs (AMD EPYC).", "r²SCAN single point, 2 runs (20 atoms): 37 s (72 k-points, light settings) and 74 s (24 k-points, spin-polarised) on 4 vCPUs (Intel Xeon).", "r²SCAN single point, 9 runs: from 17 s to 49 s (both of those: 20 atoms, 72 k-points, spin-polarised, light settings) on 16 vCPUs (Intel Xeon), summing to 5.0 min.", "r²SCAN relaxation, 2 runs (20 atoms): 31 s (192 k-points, 3 steps) and 38 s (108 k-points, 4 steps) on 16 vCPUs (Intel Xeon).", "r²SCAN single point with band energies (20 atoms, 120 k-points, bands at 117 k-points): 85 s on 16 vCPUs (Intel Xeon).", "Together these used 2.1 vCPU-hours."]}}